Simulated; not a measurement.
{"formula": "BaIn2Br6", "space_group": "R3", "property": "Bader charges", "method": {"name": "r²SCAN+rVV10, with Bader's analysis of the density", "program": "our DFT code", "known_error": "In our tests on over 100 crystals, our DFT code's and VASP's mean charges of an element differed by 0.01 e in the median, and by about 0.3 e at most, in perchlorates, where our DFT code's match a calculation with all the electrons."}, "notes": ["Sites are numbered by element in the order of the structure's list, and are given only where an element's atoms differ by 0.05 e or more.", "A Bader charge is not an oxidation state: in a salt it's usually smaller, and in an alloy it also counts how the atoms share the space.", "Our own script averages the atoms' charges, and gives any maximum of the density on a bond between two like atoms of a non-metal or metalloid to those atoms.", "The remaining notes are on the crystal's structure and ground state.", "The gap of a halide in r²SCAN+rVV10 is typically 25 to 35% too narrow, by our tests."], "caution": "The crystal's structure or ground state is in some doubt; see the notes after the results.", "values": {"mean_charges_e": {"Ba": 1.61, "In": 1.14, "Br": -0.65}, "charges_of_unlike_sites_e": {"In1": 1.52, "In2": 0.77}, "mean_basin_volumes_Å3": {"Ba": 29.2, "In": 22.7, "Br": 35.1}}, "structure": {"cell": {"a": 7.506, "c": 17.55}, "sites": [["Ba", "3a", 0, 0, 0], ["In", "3a", 0, 0, 0.2636], ["In", "3a", 0, 0, 0.5108], ["Br", "9b", 0.0039, 0.5701, 1.0163], ["Br", "9b", 0.1055, 0.3353, 0.8446]], "relaxed_in": "r²SCAN+rVV10", "starting_structure": "a calculated one from the Alexandria database"}, "ground_state": {"method": "r²SCAN+rVV10", "program": "our DFT code", "energy_above_hull_meV_per_atom": 21, "magnetic_order": "none"}, "notes_on_the_results": {"notes": ["The remaining notes are on the crystal's structure and ground state.", "The crystal's relaxation moved far from the starting structure."]}, "run_times": {"this_property": ["Our DFT code, r²SCAN+rVV10 single point with Bader charges (9 atoms, 5×5×5 k-mesh): 17 s on 4 vCPUs (AMD EPYC)."]}}